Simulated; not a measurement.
{"formula": "Ti3Pt4Bi2Sb2", "space_group": "I-42m", "property": "effective masses", "method": {"name": "r²SCAN without spin–orbit coupling or phonons, as the bare bands' conductivity masses, averaged over each edge's carriers at 300 K", "program": "The DFT code and BoltzTraP2 26.3.1", "known_error": "In our tests against HSE06 with spin–orbit coupling, r²SCAN's mean masses were 8% off for the electrons of 12 semiconductors and 13% off for the holes of nine, which were mostly too light."}, "notes": ["A carrier's mass is the harmonic mean over directions.", "The distance to the next band is the least at one k-point, among the states within 0.1 eV of the edge.", "Spin–orbit coupling on its heavy atoms can change the masses markedly.", "Values are capped at 50 mₑ. A heavier mass is only rough, and the interpolation's noise can make it far too light.", "Coordinates of k are in the reciprocal axes of the conventional cell."], "caution": "The crystal's structure or ground state is in some doubt; see the notes after the results.", "structure": {"cell": {"a": 6.258, "c": 12.417}, "sites": [["Ti", "2a", 0, 0, 0], ["Ti", "4d", 0, 0.5, 0.25], ["Pt", "8i", 0.2304, 0.2304, 0.1356], ["Bi", "4c", 0, 0.5, 0], ["Sb", "4e", 0, 0, 0.2688]], "relaxed_in": "r²SCAN", "starting_structure": "a calculated one from the Open Quantum Materials Database"}, "values": {"electron_mass_mₑ": 0.58, "electron_masses_by_direction_mₑ": {"in the ab plane": 0.47, "along c": 1.1}, "electron_density_of_states_mass_mₑ": 0.59, "effective_density_of_conduction_states_at_300_K_per_cm3": 1.1e+19, "conduction_bottom_at": "zone-boundary point k = (0, 0, 1)", "distance_to_the_next_conduction_band_eV": 0.04, "hole_mass_mₑ": 0.62, "hole_masses_by_direction_mₑ": {"in the ab plane": 0.41, "along c": "over 50"}, "hole_density_of_states_mass_mₑ": 1.9, "effective_density_of_valence_states_at_300_K_per_cm3": 6.4e+19, "valence_top_at": "zone-boundary point k = (0.5, 0.5, 0.5)", "distance_to_the_next_valence_band_eV": 0.13}, "ground_state": {"method": "r²SCAN", "program": "dft", "energy_above_hull_meV_per_atom": 16, "magnetic_order": "none"}, "notes_on_the_results": {"notes": ["Holes, whose edge lies at the zone-boundary point k = (0.5, 0.5, 0.5): 0.41 mₑ in the ab plane and 150 along c, with a harmonic mean of 0.62. Their density-of-states mass, with all bands and valleys, is 1.86 mₑ. At the edge's own wavevector, the next band lies 0.54 eV lower. Among the states within 0.1 eV of the edge, that vertical distance falls to about 0.13 eV.", "The remaining notes are on the crystal's structure and ground state.", "Without spin–orbit coupling, a narrow gap in r²SCAN of a compound of Sb, Te, Hg or Tl can be too wide as well as too narrow."]}, "run_times": {"this_property": ["r²SCAN single point with band energies (11 atoms, 5×5×5 k-mesh, bands at 30 k-points): 26 s on 4 vCPUs (AMD EPYC).", "r²SCAN single point with band energies, 5 runs (11 atoms, 5×5×5 k-mesh): from 20 s (bands at 245 k-points) to 30 s (bands at 320 k-points) on 16 vCPUs (AMD EPYC), summing to 2.0 min.", "BoltzTraP2, band interpolation and Boltzmann transport (11 atoms, 8 bands, 550 irreducible k-points): 13 s on 4 vCPUs (AMD EPYC).", "Together these used 35 vCPU-minutes."]}}